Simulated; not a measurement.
{"formula": "CaCd2P2", "space_group": "P-3m1", "property": "infrared spectrum", "method": {"name": "r²SCAN, from the harmonic vibrations at Γ and the Born charges", "program": "dft", "known_error": "In our tests of r²SCAN on 200 measured infrared and Raman lines of 41 crystals, half of the frequencies were within 1.6% and nine in ten within 7%, soft ones worst, but no intensity was compared with a measurement."}, "notes": ["By symmetry, the optical modes are 2A1g + 2Eg, seen in Raman spectra alone; and 2A2u + 2Eu, seen in infrared spectra alone.", "Only a few kinds of bond are examined in naming a mode's motion, so it may also stretch others.", "The lines are at their harmonic, transverse frequencies. Stability away from Γ wasn't calculated. Intensities are areas, averaged over directions and for a mole of the formula as it's written. A relative one has the largest as 100, and is null where symmetry forbids the line. Brackets give the direction of the field that is absorbed. Only the main shares of the kinetic energy are given.", "The remaining notes are on the crystal's structure and ground state.", "The gap in r²SCAN is typically 20 to 30% too narrow, by our tests."], "values": {"infrared_active_lines": 4, "strongest_line_cm-1": 234, "its_intensity_km_per_mol": 1816, "total_intensity_km_per_mol": 2837, "highest_polar_longitudinal_frequency_cm-1": 309, "lines": [{"frequency_cm-1": 77, "symmetry": "Eg", "relative_intensity": null, "raman_active": true, "kinetic_energy": "Cd 86%"}, {"frequency_cm-1": 101, "symmetry": "A1g", "relative_intensity": null, "raman_active": true, "kinetic_energy": "Cd 100%"}, {"frequency_cm-1": 135, "symmetry": "Eu (⊥ c)", "relative_intensity": 2, "raman_active": false, "kinetic_energy": "Ca 80%, Cd 19%"}, {"frequency_cm-1": 166, "symmetry": "A2u (∥ c)", "relative_intensity": 42, "raman_active": false, "kinetic_energy": "P 80%, Cd 20%", "motion": "stretches Cd–P"}, {"frequency_cm-1": 200, "symmetry": "A2u (∥ c)", "relative_intensity": 13, "raman_active": false, "kinetic_energy": "Ca 88%"}, {"frequency_cm-1": 234, "symmetry": "Eu (⊥ c)", "relative_intensity": 100, "raman_active": false, "kinetic_energy": "P 80%", "motion": "stretches Cd–P"}, {"frequency_cm-1": 247, "symmetry": "Eg", "relative_intensity": null, "raman_active": true, "kinetic_energy": "P 86%", "motion": "stretches Cd–P"}, {"frequency_cm-1": 256, "symmetry": "A1g", "relative_intensity": null, "raman_active": true, "kinetic_energy": "P 100%", "motion": "stretches Cd–P"}]}, "structure": {"cell": {"a": 4.288, "c": 7.043}, "sites": [["Ca", "1a", 0, 0, 0], ["Cd", "2d", "1/3", "2/3", 0.3617], ["P", "2d", "1/3", "2/3", 0.7592]], "relaxed_in": "r²SCAN", "starting_structure": "a measured one from the Crystallography Open Database"}, "ground_state": {"method": "r²SCAN", "program": "dft", "energy_above_hull_meV_per_atom": 0, "magnetic_order": "none"}, "notes_on_the_results": {"notes": ["The Born charges, as means over directions and each element's atoms, are 2.71 for Ca, 1.97 for Cd and −3.33 for P."]}, "run_times": {"this_property": ["r²SCAN DFPT Γ-point phonons, permittivity and Born charges with their ground state (5 atoms, 243 k-points, 576-point k-mesh for the density and further k-points of its own for the field's response): 25 s on 16 vCPUs (AMD EPYC)."]}}